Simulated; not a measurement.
{"formula": "LaAuIn5", "space_group": "P4/mmm", "property": "orbital make-up of the electronic states", "method": {"name": "r²SCAN, with Löwdin's projections of the states", "program": "our DFT code", "known_error": "In our tests on 61 crystals, our DFT code and VASP agreed within 0.05 eV on a centre and 1 point on a share nine times in ten, but another choice of orbitals often changes a share by 10 to 60% of itself, and typically moves a centre by 0.1 eV, or by 0.3 for an early metal's d and 0.7 for a metal's p."}, "notes": ["Our DFT code projects the states on free atoms' orbitals, made orthogonal by Löwdin's method, and our own script averages over energy, so counts and shares are approximate.", "A shell's centre is the mean energy of the middle 80% of its filled states, over all its element's atoms, and its marks are the means around their 10% and 90% points. Its count includes its share of the bonds, so a formally empty shell has one too.", "Energies are from the Fermi level, and states are counted down to −12 eV, or −17 for La 5d, In 5s and In 5p. A shell may have gaps between its marks, so its centre is a mean and needn't be a level. Weight in a distant band can pull a mark far out, and the centre too.", "Densities of states are of both spins, and are converged to about 5%, except beside narrow peaks and in dips. Those at the Fermi level are averaged over about 0.1 eV, so beside a steep edge they take in its tail.", "The rest of the states lies in shells that aren't named, such as most elements' outer s, or in no orbital, as between the atoms. Most metals' empty p shells aren't projected on, so their neighbours' counts and shares take in part of that weight.", "The d shell of La is wide enough to take in part of the neighbours' states, so its weight in the filled states and at the Fermi level can be too high.", "The f shell of La is empty in the free atom, so its count is mixed in from other states, and its weight in the filled states and at the Fermi level depends much on the projection.", "These states are calculated without spin–orbit coupling, which would split Au 5d and In 5p."], "structure": {"cell": {"a": 4.836, "c": 7.662}, "sites": [["La", "1a", 0, 0, 0], ["Au", "1b", 0, 0, 0.5], ["In", "1c", 0.5, 0.5, 0], ["In", "4i", 0, 0.5, 0.2975]], "relaxed_in": "r²SCAN", "starting_structure": "a calculated one from the Alexandria database"}, "values": {"filled_shells": {"La 5d": {"electrons_per_atom": 2.5, "centre_eV": -2.59, "lower_mark_eV": -6.3, "upper_mark_eV": -0.5}, "La 4f": {"electrons_per_atom": 0.2, "centre_eV": -1.08, "lower_mark_eV": -3.6, "upper_mark_eV": -0.1}, "Au 5d": {"electrons_per_atom": 9.5, "centre_eV": -5.5, "lower_mark_eV": -6.5, "upper_mark_eV": -4.3}, "In 5s": {"electrons_per_atom": 1.2, "centre_eV": -5.49, "lower_mark_eV": -8.3, "upper_mark_eV": -1.8}, "In 5p": {"electrons_per_atom": 1.9, "centre_eV": -3.2, "lower_mark_eV": -7.3, "upper_mark_eV": -0.6}}, "states_at_the_fermi_level_per_eV_per_atom": 0.4, "mean_states_per_eV_per_atom_in_ranges_from_the_fermi_level": {"−1.5 to 0 eV": 0.38, "−0.3 to 0 eV": 0.4, "0 to 0.3 eV": 0.42, "0 to 1.5 eV": 0.48}, "shares_at_the_fermi_level_percent": {"In 5p": 51, "In 5s": 18, "La 5d": 16, "La 4f": 7, "Au 5d": 4, "the rest": 5}, "states_at_the_fermi_level_per_eV_per_atom_of_its_element": {"La 5d": 0.43, "La 4f": 0.18, "Au 5d": 0.098, "In 5s": 0.1, "In 5p": 0.29}}, "ground_state": {"method": "r²SCAN", "program": "our DFT code", "energy_above_hull_meV_per_atom": 28, "magnetic_order": "none"}, "notes_on_the_results": {"notes": ["Within 1.5 eV of the Fermi level the density of states, per eV and atom and averaged over about 0.1 eV, is highest (0.75) at the upper end of that range. Within 1.5 eV of the Fermi level it is lowest (0.30) at −0.65 eV."]}, "run_times": {"this_property": ["Our DFT code, r²SCAN single point with density of states (7 atoms, 320 k-points, 1,764-point k-mesh for the density of states): 18 s on 16 vCPUs (AMD EPYC)."]}}